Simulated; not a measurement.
{"formula": "La2Ir3GaAl4", "space_group": "P-4m2", "property": "optical response and colour of a metal", "method": {"name": "r²SCAN", "program": "dft", "known_error": "In our tests on 21 metals, its reflectance near 633 nm missed the measured one by 4 percentage points in the median, but by 19 to 28 in copper, TiN and AuAl₂, and in an earlier test by 38 in VN."}, "notes": ["The spectrum is that of independent particles, without local fields or spin–orbit coupling. The free electrons' damping isn't calculated, but taken as 0.1 eV. The transitions between bands are smeared by 0.1 eV, and their lifetimes, which would smooth peaks and dips, are left out.", "A reflectance is a flat surface's at normal incidence, and the colour is that of its mirror reflection in daylight. They and ε are means over polarisations. The film is free-standing and has that mean ε, and the sunlight is AM1.5G. The sphere is far smaller than the wavelength, and a value for a range is a mean over photon energy. The dip is the lowest clear local minimum from 390 to 750 nm, and its place is only rough.", "r²SCAN misplaces the f levels of La, so the transitions from or to them are unreliable.", "The lowest plasmon is taken as the first energy at which ε₁ rises through zero with an ε₂ under 2, or under 5 if that zero is sharp. The strongest peak of energy loss can lie far higher. Over 8 eV ε₁ often grazes zero, so the plasmon can be many eV wide, and another zero could have counted. Its energy hasn't been tested against measurement."], "values": {"unscreened_plasma_energy_of_free_electrons_eV": 3.98, "least_unscreened_plasma_energy_over_polarisations_eV": 2.66, "polarisation_of_plasmon_and_onset": "across c", "lowest_plasmon_eV": 14.88, "interband_onset_eV": null, "reflectance_percent": {"450 nm": 56, "550 nm": 51, "633 nm": 54, "650 nm": 55}, "permittivity_at_633_nm": {"ε1": -2.7, "ε2": 17}, "dip_in_reflectance": {"wavelength_nm": 570, "reflectance_percent": 50}, "interband_ε2": {"0.5 eV": 82, "0.75 eV": 44, "1 eV": 28, "1.25 eV": 25, "1.5 eV": 26, "2 eV": 16, "3 eV": 13, "5 eV": 7.6}, "plasmonic_quality_−ε1/ε2_at_633_nm": 0.16, "colour_CIELAB": {"L*": 77, "a*": 3, "b*": -4, "C*": 5}, "sunlight_absorbed_by_an_opaque_piece_percent": 40, "daylight_through_a_10_nm_film_percent": 26, "width_of_hyperbolic_range_eV": 0.0, "absorption_of_a_small_sphere_in_water_um2_per_um3": {"400 to 700 nm": 16, "700 to 1350 nm": 5.7}, "mean_interband_ε2_from_800_to_2500_nm": 37}, "structure": {"cell": {"a": 4.223, "c": 10.754}, "sites": [["La", "2g", 0, 0.5, 0.2509], ["Ir", "1a", 0, 0, 0], ["Ir", "2g", 0, 0.5, 0.6306], ["Ga", "1b", 0.5, 0.5, 0], ["Al", "1c", 0.5, 0.5, 0.5], ["Al", "1d", 0, 0, 0.5], ["Al", "2g", 0, 0.5, 0.8684]], "relaxed_in": "r²SCAN", "starting_structure": "a calculated one from the Alexandria database"}, "ground_state": {"method": "r²SCAN", "program": "dft", "energy_above_hull_meV_per_atom": 105, "magnetic_order": "none"}, "notes_on_the_results": {"notes": ["The free electrons' plasma energy is 3.98 eV (4.5 across c and 2.7 along c). The plasmon is given for light polarised across c, where the crystal conducts best. That polarisation's ε₁ first rises through zero at 1.37 eV, but with an ε₂ of 24 that is too damped to count as a plasmon. The lowest zero that is sharp, or has little loss, is the plasmon at 14.88 eV.", "For light polarised across c, the ε₂ of the transitions between bands is already over 1 at 0.3 eV, the lowest energy that is looked at, so no onset is given. A clear window, in which it stays under 1 just above the plasmon, is looked for only where the plasmon lies under 5 eV.", "At 633 nm, by axis, ε is −4.1 + 19i across c and 0.17 + 15i along c. Depending on the polarisation, it reflects 57% across c and 48% along c, a contrast of 9 points.", "The absorption of a small sphere of it in water has no strong, clear peak between 0.5 and 5 eV, but rises to 62 μm² per μm³ by 5 eV. The sphere's plasmon needs ε₁ near −3.5 and a small ε₂.", "From 1.94 eV to 2.69 eV, ε₁ is negative for one polarisation and positive for another, and that is the widest of several such stretches. But to count as hyperbolic it has to be larger in size than ε₂ in both, and no such range is 0.05 eV wide. Within that stretch it comes nearest at 2.55 eV, where ε is −3.2 + 18i across c and 3.6 + 19i along c."]}, "run_times": {"this_property": ["r²SCAN single point with independent-particle optics (10 atoms, 300 k-points, 75-point k-mesh for the optics, 149 bands, k·p interpolation between the k-points): 73 s on 4 vCPUs (Intel Xeon)."]}}